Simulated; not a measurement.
{"film": "amorphous In–Ga–Zn oxide (In:Ga:Zn = 10:1:1)", "defect": "an oxygen vacancy", "method": "Plane-wave PAW DFT in VASP 6.6.1, with the potentials In_d, Ga_d_GW, Zn, O and H, at 450 eV, in a periodic amorphous cell of about 72 metal atoms, made self-consistent at the one k-point (¼, ¼, ¼). Each run begins with a rough one in PBEsol, which in a charged cell gives a BRMIX warning, as it starts from neutral atoms. Every run is a single point at a structure that r²SCAN relaxed in our DFT code, in a cell that a learned potential had quenched. A defect's structure is a minimum from a search about one site. It needn't be the lowest there, nor its charge the stable one. The cell has one defect for about 100 O, and a uniform background cancels any charge. Its O are matched to the perfect film's by the least movement, which also names any vacant site, and a distance from the defect is from the nearest of that site and its H. The O K edge is the absorption of X-rays by one O's 1s electron, in the dipole approximation, as the mean of three polarisations. The cell is made self-consistent, without spin, with a whole 1s electron or half of one taken from that O and from the cell, in the meta-GGA r²SCAN or LAK. With that density held, the empty levels are found at four special k-points. A line's energy is its level, plus the cost in total energy of the whole hole in the same functional, plus one constant for each method, which puts crystalline ZnO's highest peak at 537.6 eV, the median of seven published spectra, which span 1.1 eV. Lines are Gaussians, 1 eV wide at half height, and there are no vibrations or excitations of a second electron. Everything is for 528 to 548 eV. The edge is where the cross-section first reaches 0.25 Mb, the mean energy is weighted by it, and a peak is a maximum that stands out by 3% of the highest. An initial-state shift is the depth of r²SCAN's 1s level with no hole, less the mean in the perfect cell. For that, the levels of the half of the atoms that lie furthest from the defect are aligned with the perfect cell's. The O is the hydroxyl's, or at a vacancy the one within 4 Å whose level the vacancy changes most, up or down. It's compared with the O at the same site of the perfect film. A film's spectrum would be the mean over all its O. In, Ga and Zn count as bonded to O within 2.65, 2.35 and 2.5 Å, and to H within 2.45, 2.2 and 2.25, and H to O within 1.3.", "film's_making": "The film is modelled by 7 cubic, periodic and stoichiometric cells of 177 atoms, with no surface and no hydrogen of their own. A learned potential cooled each from a melt, at 30 K/ps from 1,900 to 700 K, at no pressure. Most compositions were cooled more slowly, but those like this one then tend to crystallise. 1 more of this film's cells was dropped for beginning to crystallise. r²SCAN relaxed the cells to zero pressure, though a cube keeps a shear stress of about 1 GPa, and aged them: it put a vacancy (neutral, and +2) or a proton at each O, or a hydride beside each metal atom, relaxed, undid that and relaxed again, and kept any form that was over 0.04 eV lower with no O–O or metal–metal bond. A wider search can still find lower ones. A sputtered or ALD film isn't made so, and its structure may differ.", "known_errors": "At three sites in r²SCAN with a whole hole, a 3×3×3 mesh in place of the four k-points changed the cross-section by 1% on average, and moved the edge and peaks by at most 0.1 eV, though a faint peak can come or go. No larger cell was tried, and no second code has repeated a spectrum.", "lab_check": "Six measured peaks of crystalline β-Ga₂O₃, In₂O₃ and Mg(OH)₂ were compared with our nearest ones. On the scale that we had fixed beforehand, from the highest peaks of ZnO and MgO, r²SCAN's with a whole hole were 1.0 eV off on average, or 30% of the peaks' spacing, which misses our bar of 15%. That matched different peaks of MgO, so after seeing the spectra we set the scale here on ZnO alone. On it the miss is 0.5 eV (15%) with a whole hole in either functional, which is no fresh test. Half a hole does as well on the oxides, but gives no separate first peak in the hydroxide. The heights weren't checked, and we found no measured spectrum of a film like these or of a defect.", "series": "O K edges: oxygen vacancies in amorphous In–Ga–Zn oxide (In:Ga:Zn = 10:1:1)", "cell": {"name": "cell 1, site 130", "atoms_with_no_defect": "In60 Ga6 Zn6 O105", "side_Å": 13.34, "film's_density_g/cm³": 6.57}, "charge": "0", "metals_about_the_vacant_site_in_the_perfect_film": "In3", "atoms_within_4_Å_of_the_defect_or_described_below,_by_their_numbers_in_this_cell,_xyz_in_Å": "the vacant site: 0.00 0.00 0.00; In 50: 1.91 -0.23 -0.37; In 3: -0.66 -1.90 0.57; In 48: -0.32 2.31 -0.10; O 165: 1.57 1.97 -0.92; O 153: -2.39 -1.24 -0.47; O 118: -0.15 -0.96 -2.70; In 14: -1.94 -0.07 -2.22; O 123: -2.27 2.02 0.47; O 167: 2.37 -1.41 1.45; O 93: -0.67 -1.66 2.64; O 84: -1.33 2.01 -2.11; Zn 69: 0.64 -2.54 -1.87; Zn 67: 1.19 -0.99 2.97; O 101: 0.54 2.99 1.86; O 107: 0.66 -3.50 -0.18; O 82: 2.54 -2.00 -1.53; O 133: 3.06 1.34 1.54; O 116: 0.58 0.94 3.75", "about_this_form": ["In r²SCAN this form's highest filled level lies over the conduction edge or within 0.3 eV of it, so in a larger cell the band may take its electrons."], "O": "atom 165", "is": "the most changed O within 4 Å", "neighbours_(and_how_many_O_each_metal_has)": "Ga at 1.90 Å (4 O), In at 2.09 Å (5 O), In at 2.29 Å (6 O), In at 2.29 Å (4 O)", "from_the_defect_Å": 2.69, "in_the_perfect_film": "Ga at 1.88 Å (4 O), In at 2.14 Å (6 O), In at 2.22 Å (5 O), In at 2.24 Å (6 O)", "moved_from_there_Å": 0.09, "initial-state_shift_in_r²SCAN_eV": 0.76, "of_which_the_change_from_the_perfect_film_eV": 0.29, "absorption_in_the_perfect_film": {"cross-section_in_Mb_at_every_0.5_eV_from_528_eV": {"r²SCAN, whole hole": "0.00 0.00 0.00 0.00 0.00 0.00 0.02 0.07 0.17 0.31 0.53 0.83 1.13 1.18 0.98 0.76 0.60 0.61 0.76 0.83 0.82 0.84 0.75 0.64 0.62 0.63 0.59 0.52 0.47 0.43 0.37 0.30 0.29 0.30 0.29 0.29 0.30 0.29 0.28 0.30 0.34", "r²SCAN, half a hole": "0.00 0.00 0.00 0.00 0.00 0.02 0.06 0.12 0.20 0.32 0.49 0.77 1.03 1.07 1.03 0.90 0.68 0.71 0.87 0.95 1.05 1.02 0.86 0.81 0.82 0.83 0.80 0.71 0.66 0.57 0.44 0.39 0.38 0.36 0.35 0.36 0.34 0.32 0.33 0.38 0.39", "LAK, whole hole": "0.00 0.00 0.00 0.00 0.00 0.00 0.02 0.08 0.19 0.33 0.54 0.84 1.12 1.13 0.92 0.71 0.59 0.63 0.76 0.79 0.78 0.80 0.72 0.61 0.58 0.59 0.56 0.50 0.45 0.42 0.36 0.31 0.30 0.30 0.29 0.29 0.30 0.28 0.28 0.30 0.34"}, "peaks_in_eV_(and_Mb)": {"r²SCAN, whole hole": "534.3 (1.21), 538.4 (0.85)", "r²SCAN, half a hole": "534.3 (1.08), 538.2 (1.06)", "LAK, whole hole": "534.2 (1.17), 538.4 (0.80)"}, "edge_eV": {"r²SCAN, whole hole": 532.31, "r²SCAN, half a hole": 532.22, "LAK, whole hole": 532.25}, "mean_energy_eV": {"r²SCAN, whole hole": 538.51, "r²SCAN, half a hole": 538.82, "LAK, whole hole": 538.5}}, "absorption_with_the_defect": {"cross-section_in_Mb_at_every_0.5_eV_from_528_eV": {"r²SCAN, whole hole": "0.00 0.00 0.00 0.00 0.00 0.03 0.10 0.23 0.48 0.67 0.63 0.68 0.84 0.87 0.79 0.75 0.75 0.76 0.79 0.79 0.74 0.72 0.65 0.58 0.55 0.55 0.53 0.50 0.48 0.45 0.38 0.31 0.29 0.29 0.27 0.28 0.28 0.27 0.27 0.30 0.35", "r²SCAN, half a hole": "0.00 0.00 0.00 0.01 0.04 0.10 0.18 0.41 0.66 0.63 0.57 0.65 0.76 0.86 0.92 0.92 0.84 0.87 0.94 0.93 0.93 0.86 0.77 0.73 0.72 0.71 0.69 0.67 0.64 0.54 0.42 0.39 0.37 0.34 0.33 0.33 0.30 0.29 0.32 0.37 0.39", "LAK, whole hole": "0.00 0.00 0.00 0.00 0.00 0.03 0.11 0.25 0.50 0.65 0.62 0.71 0.83 0.82 0.75 0.72 0.72 0.75 0.78 0.75 0.70 0.68 0.63 0.55 0.52 0.51 0.51 0.48 0.45 0.42 0.37 0.31 0.30 0.29 0.28 0.28 0.27 0.26 0.27 0.31 0.35"}, "peaks_in_eV_(and_Mb)": {"r²SCAN, whole hole": "532.6 (0.68), 534.3 (0.88), 537.2 (0.80)", "r²SCAN, half a hole": "532.2 (0.68), 535.2 (0.94), 537.0 (0.94)", "LAK, whole hole": "532.5 (0.65), 534.2 (0.84), 537.1 (0.78)"}, "edge_eV": {"r²SCAN, whole hole": 531.55, "r²SCAN, half a hole": 531.19, "LAK, whole hole": 531.5}, "mean_energy_eV": {"r²SCAN, whole hole": 538.27, "r²SCAN, half a hole": 538.37, "LAK, whole hole": 538.25}}, "change_from_the_perfect_film_eV": {"edge": {"r²SCAN, whole hole": -0.76, "r²SCAN, half a hole": -1.02, "LAK, whole hole": -0.75}, "mean energy": {"r²SCAN, whole hole": -0.24, "r²SCAN, half a hole": -0.44, "LAK, whole hole": -0.24}}, "run_times": ["r²SCAN ground state, with core levels and field gradients, in VASP, 2 runs (176 to 177 atoms): 693 to 864 s each on 16 vCPUs (AMD EPYC).", "r²SCAN single point with a core hole, and its absorption at that density, in VASP, 2 runs (176 to 177 atoms): 2,168 to 2,855 s each on 16 vCPUs (Intel Xeon).", "r²SCAN single point with half a core hole, and its absorption at that density, in VASP, 2 runs (176 to 177 atoms): 2,057 to 2,326 s each on 16 vCPUs (Intel Xeon).", "LAK single point with a core hole, and its absorption at that density, in VASP, 2 runs (176 to 177 atoms): 2,428 to 2,633 s each on 16 vCPUs (AMD EPYC).", "LAK ground state, with core levels and field gradients, in VASP, 2 runs (176 to 177 atoms): 811 to 907 s each on 16 vCPUs (Intel Xeon)."]}